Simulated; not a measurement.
{"molecule": "SbOF3", "what": "The cross section and rate for the ionisation of trifluorooxoantimony by electrons, with its polarisability, in the gas", "formula": "F3OSb", "about": "Each species is calculated as one molecule in vacuum, in its lowest form found. Molecules are chosen to fill series, and some have never been made.", "series": ["The ions of MOF3, in the gas", "The ions of Sb(O)X3, in the gas", "The ions of SbOFₙ, in the gas"], "method": {"structure": "The lowest form found of the neutral, a singlet, from starts that the learned potential OrbMol-v2 proposed. It was relaxed in ωB97X-D3(BJ), in PySCF.", "cross_section": "The binary-encounter-Bethe (BEB) model of Kim and Rudd (Phys. Rev. A 50, 3954), a formula with no fitted constant, on the binding and kinetic energies of Hartree–Fock orbitals from PySCF 2.15.1. Those are in def2-TZVP. The level with the largest share (98%) of the orbital that ωB97X-D3(BJ)'s ion lacks is moved to ωB97M-V's vertical ionisation energy, as is any that lies above that, and the others keep Hartree–Fock's energies, which are often too deep. The rates depend strongly on those levels, so they're rougher than the peak. It's the total over all the ions that a collision gives, but leaves out excitation followed by autoionisation. Orbitals of like energies are listed together. Atoms beyond Ne have that basis uncontracted, and SBKJC core potentials, after Huo and Kim (Chem. Phys. Lett. 319, 576). Ionisation from those cores is left out.", "on_G₀W₀'s_levels": "The same sum, on ωB97X-D3(BJ)'s orbitals in that basis, with their binding energies from PySCF's G₀W₀ (density-fitted, by analytic continuation), and with no level moved. Each estimates a band of the photoelectron spectrum, without spin–orbit coupling, though beyond about 20 eV a real band often breaks up into satellites. Levels that DFT puts deeper than 40 eV only keep DFT's energies, and are marked so. A level's make-up is Löwdin's, in the free atoms' orbitals.", "dipole_and_polarisability": "ωB97M-V without its VV10 term, in PySCF, with all electrons in x2c-TZVPPall and diffuse functions. The polarisability is the electronic part alone, from the dipole in small static fields."}, "checks_against_measurements": ["On 13 measured peak cross sections of main-group molecules (etchants, CO2 and halides of Si, Ga, Ge and Sn), BEB on Hartree–Fock's levels is off by a mean of 1.54 Å² (20.6%), and it misses the limits that were set beforehand (20% in values, 50% in their differences, and 85% of those with the right sign). Its mean signed error is -9.8%, and its largest is 3.71 Å². Its differences between related molecules are 38% off, and 10 of the 11 that are clearly not zero have the right sign. On those 13, BEB on G₀W₀'s levels is off by 22.7%, and misses the limits too. On 7 more (alcohols, oxides of nitrogen and C2H2), which are too few to judge, the two are off by 12.5% and 20.6%, or 16.1% and 19.5% with a rough value for SiMe4.", "The rates, and the cross sections away from the peak, aren't checked.", "On 240 measured photoelectron bands up to 20 eV, of 50 small closed-shell molecules with no metal (matched in order), G₀W₀ is off by a mean of 0.24 eV (1.6%) and at most 1.0 eV, which passes the limit of 3% that was set beforehand. On 58 measured first bands of closed shells, many with heavy atoms, G₀W₀ is off by a mean of 0.15 eV (1.3%) and at most 0.5 eV, which passes the limit of 3% that was set beforehand. Radicals' aren't checked.", "On 16 measured polarisabilities (of hydrides, halides, three metallocenes and OsO4), ωB97M-V is off by a mean of 0.31 Å³ (3.6%), which passes the limit of 6% that was set beforehand, as do its trends. It had no case like this one, so this counts as unchecked."], "vertical_ionisation_energy_eV": {"ωB97M-V": 12.14, "PBE0-D3(BJ)": 12.06, "r²SCAN-D4": 12.05, "B2GP-PLYP-D3(BJ)": 12.27, "CCSD(T)": 12.28}, "Hartree–Fock_orbitals_[binding_eV,kinetic_eV,electrons]": [[14.2, 57.8, 4, "moved to the ionisation energy"], [15.4, 58.0, 2], [18.8, 86.1, 6], [19.3, 82.0, 4], [19.8, 76.7, 2], [20.3, 73.5, 4], [23.4, 61.0, 2], [35.1, 72.5, 2], [44.3, 103.2, 6], [560.4, 794.8, 2], [717.0, 1013.5, 6]], "BEB_cross_section_Å²": {"15 eV": 0.336, "20 eV": 1.1, "30 eV": 3.3, "50 eV": 5.71, "70 eV": 6.73, "100 eV": 7.16, "200 eV": 6.48, "500 eV": 4.23, "1000 eV": 2.68}, "its_peak": {"eV": 108, "Å²": 7.18}, "BEB_rate_coefficient_for_Maxwellian_electrons_m³_per_s": {"kT = 2 eV": {"value": 4.5e-17, "with_the_methods'_highest_and_lowest_ionisation_energies": [4.1e-17, 4.7e-17]}, "kT = 3 eV": {"value": 5.1e-16, "with_the_methods'_highest_and_lowest_ionisation_energies": [4.8e-16, 5.2e-16]}, "kT = 5 eV": {"value": 4.5e-15, "with_the_methods'_highest_and_lowest_ionisation_energies": [4.4e-15, 4.6e-15]}, "kT = 10 eV": {"value": 3.2e-14, "with_the_methods'_highest_and_lowest_ionisation_energies": [3.2e-14, 3.2e-14]}}, "on_G₀W₀'s_levels": {"G₀W₀_levels_[binding_eV,kinetic_eV,electrons,make-up]": [[12.5, 59.2, 4, "89% O 2p"], [14.5, 66.5, 2, "57% O 2p, 28% F 2p"], [16.4, 87.6, 6, "99% F 2p"], [16.9, 82.5, 4, "99% F 2p"], [17.5, 73.4, 2, "83% F 2p"], [18.2, 73.5, 4, "84% F 2p"], [21.2, 60.9, 2, "57% F 2p, 23% Sb 5s"], [29.6, 72.2, 2, "77% O 2s"], [38.1, 103.2, 6, "89% F 2s"], [523.8, 794.0, 2, "100% O 1s", "DFT's"], [675.1, 1012.9, 6, "100% F 1s", "DFT's"]], "BEB_cross_section_Å²": {"15 eV": 0.283, "20 eV": 1.44, "30 eV": 3.96, "50 eV": 6.65, "70 eV": 7.72, "100 eV": 8.15, "200 eV": 7.29, "500 eV": 4.73, "1000 eV": 2.98}, "its_peak": {"eV": 104, "Å²": 8.15}, "BEB_rate_coefficient_for_Maxwellian_electrons_m³_per_s": {"kT = 2 eV": 4.2e-17, "kT = 3 eV": 5.5e-16, "kT = 5 eV": 5.3e-15, "kT = 10 eV": 3.8e-14}, "agreement": "Its first level, at 12.52 eV, is 3% above ωB97M-V's vertical ionisation energy. Its peak is 14% above that on Hartree–Fock's levels, and its rate at kT = 3 eV is 8% above theirs."}, "in_ωB97M-V": {"dipole_moment_D": 0.88, "mean_polarisability_Å³": 5.93}, "atoms_in_ωB97X-D3(BJ)_Å": "Sb 0.000 0.000 0.000; O 0.239 1.269 1.226; F -0.543 -1.694 0.534; F -1.250 0.260 -1.349; F 1.431 -0.516 -1.066", "run_times": ["ωB97X-D3(BJ) relaxations of a neutral species, with its vibrations, and its single points in four functionals and with spin–orbit coupling, and its ions at that structure, its Hartree–Fock orbitals and its dipole in small fields, in PySCF (5 atoms): 508 s on 4 vCPUs (AMD EPYC).", "ωB97X-D3(BJ) single points of a neutral and its cation, with the neutral's Hartree–Fock orbitals and G0W0 levels, in PySCF (5 atoms): 39 s on 4 vCPUs (Intel Xeon)."]}